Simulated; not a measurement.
{"formula": "CsYbSe2", "space_group": "P6_3/mmc", "property": "dielectric response", "method": {"name": "PBEsol+U (U = 5.4 eV on Yb) perturbation theory, at 0 K", "program": "dft", "known_error": "In our tests of PBEsol on magnetic insulators, nearly all with a U, the electronic permittivity was typically 17% above the measured one (17 crystals, whose mean errors ran from 5 to 40%), and the static one typically 15% off, mostly too high, and at worst by about 43% (19, many measured at room temperature)."}, "notes": ["HSE06, or a U, can also open a gap in a crystal that is really a metal, and an insulator's response then doesn't apply to it.", "The remaining notes are on the crystal's structure and ground state.", "r²SCAN binds trivalent Yb too weakly, by about 0.6 eV for each Yb atom beyond its usual error, and divalent YbCl₂ by 0.4, in our tests against measurement. It also puts Yb's filled 4f levels too high, which narrows the gap of a compound of divalent Yb or closes it.", "r²SCAN+rVV10 can give a metal moments that are too large, or that the real one lacks, and can choose the wrong order."], "caution": "Some of these results are doubtful; see the notes after them.", "values": {"static_permittivity": null, "electronic_permittivity": null, "ionic_permittivity": null, "refractive_index": null, "principal_refractive_indices": null, "birefringence": null, "reflectance_below_the_gap": null, "electronic_polarisability_Å3_per_formula_unit": null, "static_permittivity_tensor": null, "electronic_permittivity_tensor": null, "born_charges_e": null, "infrared_active_frequencies_cm-1": null, "permittivity_that_each_adds": null, "other_optical_frequencies_cm-1": null, "highest_polar_longitudinal_frequency_cm-1": null}, "structure": {"cell": {"a": 4.2, "c": 16.443}, "sites": [["Cs", "2c", "1/3", "2/3", 0.25], ["Yb", "2a", 0, 0, 0], ["Se", "4f", "1/3", "2/3", 0.5915]], "relaxed_in": "r²SCAN+rVV10", "starting_structure": "a measured one from the Crystallography Open Database"}, "ground_state": {"method": "r²SCAN+rVV10", "program": "dft", "energy_above_hull_meV_per_atom": 1, "magnetic_order": "antiferromagnetic"}, "notes_on_the_results": {"notes": ["No permittivity is given. In r²SCAN+rVV10 the gap is under 0.3 eV, so the crystal was relaxed again in PBEsol+U, with a U of 5.4 eV on Yb. These results are for that crystal, and the structure that is given is the one from which it began. The new cell is 0.3% larger. In PBEsol+U the crystal has no gap, so it screens a steady field completely.", "The crystal has no gap in r²SCAN+rVV10, and a separate run found one of 1.62 eV in HSE06. That gap is without spin–orbit coupling, which could narrow or close it.", "The remaining notes are on the crystal's structure and ground state.", "With an open 4f shell on Yb, the crystal may really have a gap: in our tests r²SCAN left none in NaYbS₂, to which HSE06 gave 2.2 eV."]}, "run_times": {"this_property": ["PBEsol+U single point, 4 runs: from 74 s (16 atoms, 24 k-points, spin-polarised) to 5.0 min (16 atoms, 180 k-points) on 4 vCPUs (Intel Xeon), summing to 9.2 min.", "PBEsol+U search for the lowest filling of the orbitals (16 atoms, 6 k-points, spin-polarised, light settings): 4.6 min on 4 vCPUs (AMD EPYC).", "PBEsol+U relaxation, 2 runs (16 atoms, 84 k-points, spin-polarised, 4 steps): 68 to 89 s each on 16 vCPUs (AMD EPYC).", "PBEsol+U single point with band energies (8 atoms, 432 k-points, bands at 180 k-points): 15 s on 16 vCPUs (AMD EPYC).", "Together these used 1.7 vCPU-hours."]}}